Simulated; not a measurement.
{"title": "HF breaking the Si–O back bond of (*O)₂SiF₂, with a second HF as the proton's relay, on amorphous SiO₂ with 4.1 OH per nm² (after 1 HF), at site 1", "sort": "cleavage of a back bond", "process": "chemical etching, by neutral molecules or atoms in a vacuum, with no ions, light or solvent", "equation": "(*O)₂SiF₂ + HF(g) + HF(g) → (*O)SiF₃ + *OH + HF(g)", "notation": "A star marks an atom that is bound to the rest of the solid, a dot a dangling bond, and (g) one molecule or atom in the gas.", "surface": "amorphous SiO₂ with 4.1 OH per nm². On the reacting Si atom, F took the place of OH. The surface had already been through (*O)₃SiF + HF(g) → (*O)₂SiF₂ + *OH. Each earlier step gave the lowest such product that a search found, whatever its barrier. The values are those of this slab's site 1 alone, and a glass's other sites can differ widely, even with the same formula.", "molecules": ["HF, hydrogen fluoride"], "series": [{"series": "A molecule breaks one of a surface atom's bonds (the etchant: HF; the surface: amorphous SiO₂ with 4.1 OH per nm²; the site: 1; the bond: to *O (a back bond); the atom's end groups: F₂; the atom's bonds to the solid: 2; the earlier steps: 1 × HF)", "what_changes": "the proton's relay", "here": "HF"}, {"series": "A molecule breaks one of a surface atom's bonds (the etchant: HF; the proton's relay: HF; the atom's end groups: F₂; the atom's bonds to the solid: 2; the earlier steps: 1 × HF; the kind of bond: one to the solid)", "what_changes": "the surface and its site, and where an atom has unlike bonds the one that breaks", "here": "amorphous SiO₂ with 4.1 OH per nm²; site 1; (*O)₂SiF₂; bond to *O (a back bond)"}, {"series": "A molecule breaks one of a surface atom's bonds (the etchant: HF; the proton's relay: HF; the surface: amorphous SiO₂ with 4.1 OH per nm²; the site: 1; the atom's end groups at first: F; the kind of bond: one to the solid; the earlier steps' gas: HF)", "what_changes": "the number of earlier steps on that atom", "here": "1, (*O)₂SiF₂, bond to *O (a back bond)"}], "method": {"slab": "The slab was cut from a glass that the learned potential PET-MAD-S 1.6 quenched from the melt, and that r²SCAN+rVV10 relaxed to zero stress. Its lower part is held, and the cut bonds there are capped with H or OH. That potential chose which silanols to condense, and annealed the top, and r²SCAN+rVV10 then chose among several forms. For this record DFT relaxed all but the 34 held atoms of the slab's 102 (Si₂₉H₁₂O₅₉F₂), in a periodic cell of 12.05 by 12.04 Å at 91° (1.45 nm²) that is 27.5 Å high.", "dft": "Plane-wave PAW DFT, with a cutoff of 570 eV (around which the plane waves fade out), the Γ point alone, Gaussian smearing of 0.01 eV and a dipole correction. Each gas is one molecule in a box, at the same cutoff. Structures were converged on r²SCAN+rVV10's own forces, to 0.03 eV/Å unless a doubt says otherwise, by our optimiser, in which a learned potential only chooses the next point. Each energy is then a single point with a search for lower electronic states, magnetic ones included. The values in HSE06-D3(BJ), rev-vdW-DF2, RPBE and ωB97M-V are such single points on r²SCAN+rVV10's structures, and not those methods' own minima or saddles. RPBE has no dispersion term, so can put a state that dispersion binds, as it does a large adsorbed molecule, far too high.", "search": "Paths were searched with the potential PET-MAD (PET-MAD-S 1.6, learned from r²SCAN without spin), with D3(BJ) added. From 2 choices of reacting atoms it relaxed 179 poses with the bonds half made, tried to climb from 26 of them to saddles, and drove the bonds from 16 other starts, and found 38 paths, repeats included. 5 of the lowest paths were then tried in DFT. The record gives one that runs downhill from the gas if there is one, and otherwise the lowest, preferring those without side reactions. Each saddle has a negative curvature in DFT, and was followed down on both sides. A lower path, or another reaction altogether, may exist. Any barrier between the gas and the path's start wasn't searched for in DFT. Beside those counts, a second search from 40 new starts, with another learned potential, offered DFT one further path. The lowest product was also sought by a second search, from new starts. Adsorbed forms were then sought again, by 236 relaxations on PET-MAD, this time also keeping those in which a proton passes to a base. DFT relaxed none of the new forms.", "clusters": "A value “on a cluster” is the slab's in ωB97M-V, plus the named method's less ωB97M-V's on H6F4O2Si2, which is cut from each structure around the reacting atoms, with H on its 4 cut bonds. A gas is its own cluster. Those runs are the DFT code's, all-electron and scalar-relativistic, with the functionals in x2c-TZVPPall with added diffuse functions, and with no counterpoise correction. CCSD(T) is on restricted Hartree–Fock orbitals, with a frozen core and frozen natural orbitals, in x2c-TZVPPall, and MP2 adds the step to x2c-QZVPPall with diffuse functions, without extrapolating. Whatever the cluster leaves out, such as most of a molecule's binding by dispersion, stays the hybrid's. As a test of the cut, the change from r²SCAN+rVV10 to ωB97M-V in the barrier differs by 0.06 eV between cluster and slab, or 5% of that value.", "zero_point_terms": "They are harmonic, from the vibrations of 10 atoms at and around the reacting bonds, with all the others held.", "warnings": "The optimiser's points go through the program's interface for dynamics, which can warn of a trajectory's energy whenever the search jumps to an unrelated structure. A real change of electronic state at a given structure shows against its single point, and is then listed as a doubt."}, "known_errors": ["Where 17 saddles from the same search were set against experiments, mostly for small molecules on silicon and metals, r²SCAN+rVV10's energy from the gas was off by 0.38 eV on average (70% of their mean size), and too low in 16. Against seven measured activation energies of eliminations from silanes, halodisilanes and germanes in the gas, r²SCAN+rVV10 with zero-point terms was off by 0.18 eV on average (8%), and missed our mark on the changes between like reactions (0.28 eV off, or about 100% of their mean size). On those molecules ωB97M-V (7%) and CCSD(T) (5%) met our marks. The highest step of one atom's removal didn't predict the measured activation energies of eight whole etches of Si and SiO₂, and missed our mark. Three of those, all by halogens or their atoms, had a stage for which no path to a stable product was found, and the other five were off by 0.8 eV on average (about 80%).", "In a random 44 steps with a whole barrier, a harder search from another seed moved that by a mean 0.04 eV (3%), and lowered no highest saddle by over 0.05 eV, but in two it found only a barrier 0.3 or 0.5 eV (5 or 48%) higher. Of eight with a partial or stray path, it lowered one by 1.05 eV (75% of those barriers' mean). Of 11 with no barrier, it gave a saddle in one. ", "Energies are electronic ones, extrapolated to no smearing, with no zero-point, thermal or entropy terms and no spin–orbit coupling. They hold for this slab and coverage, and the slab's size wasn't varied for this case.", "A lower adsorbed form may still lie nearby. ", "A surface that earlier steps prepared may not be in its lowest form. "], "doubts": ["This is one patch of 1.5 nm² of one glass, whose sites differ from each other and from other patches'. It has strained small rings, and hollows about 5 Å deep."], "reacting_bonds": {"mechanism_searched": "The reacting Si atom gains F, and the O atom from which it parts gains H. The proton goes by way of a second HF, which takes it and gives up one of its own.", "site_and_mechanism": "by a relay", "bonds_to_form": ["Si74–F103", "F105–H104", "O77–H106"], "bonds_to_break": ["F103–H104", "F105–H106", "Si74–O77"]}, "outcome": "One saddle was found on the path.", "values": [{"quantity": "barrier", "definition": "The energy of the saddle less that of the adsorbed complex. The path itself starts 0.24 eV above the latter, and no barrier between those two was calculated.", "eV": {"r²SCAN+rVV10": 1.18, "CCSD(T) on a cluster": 1.49, "HSE06-D3(BJ)": 1.35, "rev-vdW-DF2": 1.24, "RPBE": 1.48, "ωB97M-V": 1.36}, "agreement": "The slab's 4 methods with dispersion span 0.18 eV, or 15% of r²SCAN+rVV10's value.", "zero_point_term_to_add_eV": {"r²SCAN+rVV10": -0.08}}, {"quantity": "saddle's energy from the gas", "definition": "The energy of the saddle less that of the reactants apart. It's negative where the saddle lies below the gas's level.", "eV": {"r²SCAN+rVV10": -0.12, "CCSD(T) on a cluster": 0.33, "HSE06-D3(BJ)": 0.15, "rev-vdW-DF2": 0.03, "RPBE": 0.8, "ωB97M-V": 0.17}, "agreement": "The slab's 4 methods with dispersion disagree on the sign, and span 0.29 eV, or 242% of r²SCAN+rVV10's value. RPBE, without dispersion, has the opposite sign to r²SCAN+rVV10. CCSD(T) on a cluster has the opposite sign to r²SCAN+rVV10.", "zero_point_term_to_add_eV": {"r²SCAN+rVV10": 0.07}}, {"quantity": "reverse barrier", "definition": "The energy of the saddle less that of the path's end.", "eV": {"r²SCAN+rVV10": 1.15, "CCSD(T) on a cluster": 1.41, "HSE06-D3(BJ)": 1.25, "rev-vdW-DF2": 1.17, "RPBE": 1.52, "ωB97M-V": 1.29}, "agreement": "The slab's 4 methods with dispersion span 0.14 eV, or 12% of r²SCAN+rVV10's value.", "zero_point_term_to_add_eV": {"r²SCAN+rVV10": -0.12}}, {"quantity": "adsorption energy", "definition": "The energy of the adsorbed complex less that of the reactants apart. It's negative where the gas binds, before it reacts. Only places near the reacting sites were searched.", "eV": {"r²SCAN+rVV10": -1.3, "CCSD(T) on a cluster": -1.16, "HSE06-D3(BJ)": -1.2, "rev-vdW-DF2": -1.21, "RPBE": -0.68, "ωB97M-V": -1.18}, "agreement": "The slab's 4 methods with dispersion agree on the sign, and span 0.12 eV, or 9% of r²SCAN+rVV10's value. RPBE, without dispersion, has the same sign as r²SCAN+rVV10.", "zero_point_term_to_add_eV": {"r²SCAN+rVV10": 0.14}}, {"quantity": "reaction energy", "definition": "The energy of the products apart less that of the reactants apart. It's negative where the step releases energy. The surface after was relaxed from this path's end, and may not be in its lowest form.", "eV": {"r²SCAN+rVV10": -0.69, "CCSD(T) on a cluster": -0.59, "HSE06-D3(BJ)": -0.58, "rev-vdW-DF2": -0.62, "RPBE": -0.48, "ωB97M-V": -0.62}, "agreement": "The slab's 4 methods with dispersion agree on the sign, and span 0.11 eV, or 16% of r²SCAN+rVV10's value. RPBE, without dispersion, has the same sign as r²SCAN+rVV10.", "zero_point_term_to_add_eV": {"r²SCAN+rVV10": 0.09}}, {"quantity": "reaction energy before anything leaves", "definition": "The energy of the path's end less that of the reactants apart.", "eV": {"r²SCAN+rVV10": -1.26, "CCSD(T) on a cluster": -1.08, "HSE06-D3(BJ)": -1.1, "rev-vdW-DF2": -1.14, "RPBE": -0.73, "ωB97M-V": -1.11}, "agreement": "The slab's 4 methods with dispersion agree on the sign, and span 0.16 eV, or 13% of r²SCAN+rVV10's value. RPBE, without dispersion, has the same sign as r²SCAN+rVV10.", "zero_point_term_to_add_eV": {"r²SCAN+rVV10": 0.18}}, {"quantity": "desorption energy of what leaves", "definition": "The energy of the products apart less that of the path's end. It includes the surface's relaxation afterwards, and no barrier to it was searched for.", "eV": {"r²SCAN+rVV10": 0.57, "CCSD(T) on a cluster": 0.48, "HSE06-D3(BJ)": 0.53, "rev-vdW-DF2": 0.52, "RPBE": 0.25, "ωB97M-V": 0.49}, "agreement": "The slab's 4 methods with dispersion agree on the sign, and span 0.08 eV, or 14% of r²SCAN+rVV10's value. RPBE, without dispersion, has the same sign as r²SCAN+rVV10.", "zero_point_term_to_add_eV": {"r²SCAN+rVV10": -0.09}}], "rate_constants": {"about": "log₁₀ of rates in s⁻¹ over one saddle at one site, by harmonic transition-state theory. Each takes its method's energies, and r²SCAN+rVV10's quantum vibrations of the atoms that the zero-point terms cover, with those under 50 cm⁻¹ raised to that. The spread is that of the methods with dispersion. It isn't the whole error, since tunnelling, other paths, anharmonic motion and the other atoms' entropy are left out. None is given where a barrier is too low for the theory, or from a molecule that the method binds by under 3kT. They haven't been checked against measurements, and aren't rates of growth or etching.", "tables": [{"of": "From the adsorbed complex over the saddle. The molecule can desorb instead, so this doesn't rank gases by how readily they react.", "rates": [{"celsius": 25, "log10_per_second": {"r²SCAN+rVV10": -7.1, "CCSD(T) on a cluster": -12.2, "HSE06-D3(BJ)": -9.9, "rev-vdW-DF2": -8.0, "RPBE": -12.0, "ωB97M-V": -10.0}, "spread_in_decades": 5.1}, {"celsius": 250, "log10_per_second": {"r²SCAN+rVV10": 0.7, "CCSD(T) on a cluster": -2.2, "HSE06-D3(BJ)": -0.9, "rev-vdW-DF2": 0.2, "RPBE": -2.1, "ωB97M-V": -1.0}, "spread_in_decades": 2.9}, {"celsius": 600, "log10_per_second": {"r²SCAN+rVV10": 4.8, "CCSD(T) on a cluster": 3.0, "HSE06-D3(BJ)": 3.8, "rev-vdW-DF2": 4.5, "RPBE": 3.1, "ωB97M-V": 3.8}, "spread_in_decades": 1.8}]}, {"of": "Backwards from the path's end over the saddle. The molecule can desorb instead, so this doesn't rank gases by how readily they react.", "rates": [{"celsius": 25, "log10_per_second": {"r²SCAN+rVV10": -5.7, "CCSD(T) on a cluster": -10.1, "HSE06-D3(BJ)": -7.5, "rev-vdW-DF2": -6.1, "RPBE": -12.0, "ωB97M-V": -8.1}, "spread_in_decades": 4.4}, {"celsius": 250, "log10_per_second": {"r²SCAN+rVV10": 1.7, "CCSD(T) on a cluster": -0.8, "HSE06-D3(BJ)": 0.6, "rev-vdW-DF2": 1.4, "RPBE": -2.0, "ωB97M-V": 0.3}, "spread_in_decades": 2.5}, {"celsius": 600, "log10_per_second": {"r²SCAN+rVV10": 5.6, "CCSD(T) on a cluster": 4.0, "HSE06-D3(BJ)": 4.9, "rev-vdW-DF2": 5.4, "RPBE": null, "ωB97M-V": 4.7}, "spread_in_decades": 1.6}]}]}, "notes": ["A separate search over sites and conformers found no product of this equation alone that lies more than 0.05 eV below this path's."], "states": {"about": "All of these are r²SCAN+rVV10's, unless a key names another method. An atom's number is its place in the cell, and a bonded neighbour is any atom within about 1.3 times the sum of the covalent radii, which at a saddle can be a mere contact. Energies count from the surface before the step, with any arriving gas far away. An imaginary wavenumber is from DFT's curvature along a direction that the optimiser's model gave, so its size is a lower limit. Stiff vibrations are the harmonic ones above 1300 cm⁻¹, of the atoms around the reacting bonds alone. A slab's gap and edges are those of the whole thin slab at its k-points, surface states and underside included, so they aren't the material's own. Where a molecule has no bound empty level, its LUMO is a state of its box. The dipole is the whole cell's, and is positive where its positive end is on top.", "in_order": [{"state": "the surface before the step", "is": "a minimum", "lengths_Å": {"Si74–O77": 1.61}, "bonded_neighbours_Å": {"Si74": "F100 1.57, F101 1.58, O78 1.59, O77 1.61", "O77": "Si74 1.61, Si69 1.62"}, "bader_charges_e": {"Si74": 3.38, "O77": -1.67}, "gap_eV": {"r²SCAN+rVV10": 6.34, "HSE06-D3(BJ)": 7.43}, "band_edges_from_the_vacuum_eV": {"r²SCAN+rVV10": {"highest_filled": -8.04, "lowest_empty": -1.7}, "HSE06-D3(BJ)": {"highest_filled": -8.97, "lowest_empty": -1.54}}, "dipole_e_Å": -0.29, "angles_deg": {"Si74–O77–Si69": 133}}, {"state": "the first arriving gas", "is": "a molecule of HF", "lengths_Å": {"F103–H104": 0.92}, "stiff_vibrations_per_cm": [4095], "bonded_neighbours_Å": {"F103": "H104 0.92", "H104": "F103 0.92"}, "bader_charges_e": {"F103": -0.72, "H104": 0.72}, "homo_lumo_gap_eV": {"r²SCAN+rVV10": 9.73, "HSE06-D3(BJ)": 10.74}}, {"state": "the second arriving gas", "is": "a molecule of HF", "lengths_Å": {"F105–H106": 0.92}, "stiff_vibrations_per_cm": [4095], "bonded_neighbours_Å": {"F105": "H106 0.92", "H106": "F105 0.92"}, "bader_charges_e": {"F105": -0.72, "H106": 0.72}, "homo_lumo_gap_eV": {"r²SCAN+rVV10": 9.73, "HSE06-D3(BJ)": 10.74}}, {"state": "the adsorbed complex", "is": "a minimum off the path, the lowest that was found with the gas whole, which may lie at another site", "energy_eV": -1.3, "lengths_Å": {"F105–H104": 1.69, "F103–H104": 0.94, "F105–H106": 0.97, "H106–O63": 1.55, "F103–H93": 1.96}, "stiff_vibrations_per_cm": [3042, 3630], "bonded_neighbours_Å": {"O63": "H102 0.99, Si48 1.63", "H93": "O92 0.96", "F103": "H104 0.94", "H104": "F103 0.94", "F105": "H106 0.97", "H106": "F105 0.97"}, "bader_charges_e": {"O63": -1.48, "H93": 0.65, "F103": -0.78, "H104": 0.76, "F105": -0.79, "H106": 0.75, "sum over the atoms from the gas": -0.06}, "gap_eV": {"r²SCAN+rVV10": 6.49, "HSE06-D3(BJ)": 7.64}, "dipole_e_Å": -0.67}, {"state": "the path's start", "is": "a minimum", "energy_eV": -1.06, "lengths_Å": {"Si74–F103": 3.26, "F105–H104": 1.64, "O77–H106": 2.94, "F103–H104": 0.94, "F105–H106": 0.97, "Si74–O77": 1.61}}, {"state": "the saddle", "is": "a saddle", "energy_eV": -0.12, "lengths_Å": {"Si74–F103": 1.88, "F105–H104": 1.16, "O77–H106": 1.25, "F103–H104": 1.13, "F105–H106": 1.11, "Si74–O77": 1.72}, "angles_deg": {"H104–F103–Si74": 116, "O77–Si74–F103": 84, "F103–H104–F105": 158, "H106–F105–H104": 84, "F105–H106–O77": 161, "Si74–O77–H106": 116}, "imaginary_wavenumber_per_cm": 672, "stiff_vibrations_per_cm": [1407, 1706, 2119], "bonded_neighbours_Å": {"Si74": "F100 1.57, F101 1.61, F103 1.88, O78 1.66, O77 1.72", "O77": "H106 1.25, Si69 1.68, Si74 1.72", "F103": "H104 1.13, Si74 1.88", "H104": "F103 1.13, F105 1.16", "F105": "H106 1.11, H104 1.16", "H106": "F105 1.11, O77 1.25"}, "bader_charges_e": {"Si74": 3.38, "O77": -1.6, "F103": -0.8, "H104": 0.73, "F105": -0.72, "H106": 0.7}, "gap_eV": {"r²SCAN+rVV10": 6.41, "HSE06-D3(BJ)": 7.52}, "dipole_e_Å": -0.38}, {"state": "the path's end", "is": "a minimum", "energy_eV": -1.26, "lengths_Å": {"Si74–F103": 1.57, "F105–H104": 0.97, "O77–H106": 0.98, "F103–H104": 3.99, "F105–H106": 1.73, "Si74–O77": 2.88}, "stiff_vibrations_per_cm": [3056, 3537], "bonded_neighbours_Å": {"Si74": "F100 1.56, F101 1.57, F103 1.57, O78 1.60", "O77": "H106 0.98, Si69 1.61", "F103": "Si74 1.57", "H104": "F105 0.97", "F105": "H104 0.97", "H106": "O77 0.98"}, "bader_charges_e": {"Si74": 3.39, "O77": -1.48, "F103": -0.86, "H104": 0.74, "F105": -0.78, "H106": 0.65}, "gap_eV": {"r²SCAN+rVV10": 6.46, "HSE06-D3(BJ)": 7.57}, "dipole_e_Å": -0.39}, {"state": "the surface after the step", "is": "a minimum", "lengths_Å": {"Si74–F103": 1.57, "O77–H106": 0.97, "Si74–O77": 2.96}, "stiff_vibrations_per_cm": [3588], "bonded_neighbours_Å": {"Si74": "F100 1.56, F103 1.57, F101 1.57, O78 1.60", "O77": "H106 0.97, Si69 1.61", "F103": "Si74 1.57", "H106": "O77 0.97"}, "bader_charges_e": {"Si74": 3.39, "O77": -1.48, "F103": -0.86, "H106": 0.65}, "gap_eV": {"r²SCAN+rVV10": 6.43, "HSE06-D3(BJ)": 7.54}, "band_edges_from_the_vacuum_eV": {"r²SCAN+rVV10": {"highest_filled": -8.2, "lowest_empty": -1.76}, "HSE06-D3(BJ)": {"highest_filled": -9.14, "lowest_empty": -1.6}}, "dipole_e_Å": -0.34}, {"state": "the leaving gas", "is": "a molecule of HF", "lengths_Å": {"F105–H104": 0.92}, "stiff_vibrations_per_cm": [4091], "bonded_neighbours_Å": {"H104": "F105 0.92", "F105": "H104 0.92"}, "bader_charges_e": {"H104": 0.72, "F105": -0.72}, "homo_lumo_gap_eV": {"r²SCAN+rVV10": 9.74, "HSE06-D3(BJ)": 10.74}}]}, "structures": {"about": "Positions in Å of the reacting groups and the atoms that hold them, with the vacuum along +z. The minima and saddles are r²SCAN+rVV10's. The slab is periodic in its plane, so two bonded atoms may be printed a cell apart.", "the path's start": "Si69 6.34 -1.01 14.38; Si74 8.05 0.67 16.12; O77 6.96 0.35 14.99; O78 9.52 0.26 15.64; F100 7.74 -0.10 17.45; F101 8.04 2.21 16.44; F103 5.09 1.95 16.55; H104 4.88 1.93 15.63; F105 4.69 2.05 14.01; H106 5.47 2.55 13.72", "the saddle": "Si69 6.31 -0.98 14.39; Si74 8.00 0.96 16.05; O77 6.67 0.52 15.06; O78 9.06 -0.02 15.22; F100 7.97 0.24 17.44; F101 8.94 2.26 15.96; F103 6.80 2.21 16.77; H104 5.78 2.26 16.28; F105 4.93 1.99 15.55; H106 5.64 1.24 15.16", "the path's end": "Si69 6.33 -0.94 14.42; Si74 8.91 0.82 16.91; O77 6.75 0.49 15.02; O78 9.52 0.13 15.60; F100 7.86 -0.11 17.59; F101 10.06 1.05 17.95; F103 8.30 2.25 16.64; H104 5.50 2.75 13.84; F105 4.84 2.25 14.34; H106 6.06 1.18 14.93"}, "run_times": ["r²SCAN+rVV10 relaxation, with the learned potential PET-MAD choosing the steps, 18 runs (100 to 106 atoms): 37 to 292 s each on 16 vCPUs (AMD EPYC, Intel Xeon).", "r²SCAN+rVV10 single point, with a search for lower electronic states, 21 runs (100 to 106 atoms): 41 to 199 s each on 16 vCPUs (AMD EPYC, Intel Xeon).", "search for the lowest product with the learned potential PET-MAD and D3(BJ), 3 runs (102 to 106 atoms): 481 to 750 s each on 16 vCPUs (AMD EPYC, Intel Xeon).", "r²SCAN+rVV10 relaxation of a molecule in the DFT code, with the learned potential PET-MAD choosing the steps, 2 runs (2 atoms): 11 to 30 s each on 8 vCPUs (AMD EPYC, Intel Xeon).", "r²SCAN+rVV10 single point of a molecule in the DFT code, with a search for lower electronic states, 2 runs (2 atoms): 17 to 26 s each on 8 vCPUs (AMD EPYC).", "relaxations with the learned potential PET-MAD and D3(BJ) (102 atoms): 536 s on 8 vCPUs (AMD EPYC).", "search for the step's paths with the learned potential PET-MAD and D3(BJ) (106 atoms): 5,908 s on 16 vCPUs (AMD EPYC).", "starts for a second search with the learned potential PET-MAD and D3(BJ) (106 atoms): 762 s on 8 vCPUs (AMD EPYC).", "searches for saddles and their ends with a learned potential, and not DFT (106 atoms): 62 s on one shared H100.", "single points on a second search's paths with the learned potential PET-MAD and D3(BJ) (106 atoms): 131 s on 4 vCPUs (AMD EPYC).", "r²SCAN+rVV10 search for saddles and their ends in the DFT code, with the learned potential PET-MAD choosing the steps (106 atoms): 1,863 s on 16 vCPUs (Intel Xeon).", "first guesses at the step's saddles with the learned potential PET-MAD and D3(BJ) (104 atoms): 793 s on 16 vCPUs (AMD EPYC).", "relaxations with a learned potential, and not DFT (104 atoms): 61 s on one shared H100.", "checks of the proposed structures with the learned potential PET-MAD and D3(BJ) (104 atoms): 23 s on 8 vCPUs (AMD EPYC).", "rev-vdW-DF2 single point of a molecule in the DFT code, with a search for lower electronic states, 2 runs (2 atoms): 9 to 17 s each on 8 vCPUs (AMD EPYC, Intel Xeon).", "RPBE single point of a molecule in the DFT code, with a search for lower electronic states, 2 runs (2 atoms): 6 to 12 s each on 8 vCPUs (AMD EPYC).", "HSE06-D3(BJ) single point of a molecule in the DFT code, with a search for lower electronic states, 2 runs (2 atoms): 12 to 18 s each on 8 vCPUs (AMD EPYC, Intel Xeon).", "ωB97M-V single point of a molecule in the DFT code, with a search for lower electronic states, 2 runs (2 atoms): 30 to 64 s each on 8 vCPUs (AMD EPYC, Intel Xeon).", "rev-vdW-DF2 single point, with a search for lower electronic states (102 atoms): 47 s on 16 vCPUs (AMD EPYC).", "RPBE single point, with a search for lower electronic states (102 atoms): 38 s on 16 vCPUs (AMD EPYC).", "HSE06-D3(BJ) single point, with a search for lower electronic states (102 atoms): 13 s on one H200.", "ωB97M-V single point, with a search for lower electronic states (102 atoms): 29 s on one H200.", "rev-vdW-DF2 single points on 4 structures in the DFT code, with a search for lower electronic states (106 atoms): 211 s on 16 vCPUs (AMD EPYC).", "RPBE single points on 4 structures in the DFT code, with a search for lower electronic states (106 atoms): 113 s on 16 vCPUs (Intel Xeon).", "HSE06-D3(BJ) single points on 4 structures in the DFT code, with a search for lower electronic states (106 atoms): 56 s on one H200.", "ωB97M-V single points on 4 structures in the DFT code, with a search for lower electronic states (106 atoms): 111 s on one H200.", "r²SCAN+rVV10 force constants by finite differences in the DFT code, 5 runs (102 to 106 atoms): 303 to 990 s each on 16 vCPUs (AMD EPYC, Intel Xeon).", "r²SCAN+rVV10 force constants by finite differences in the DFT code, 2 runs (2 atoms): 25 to 47 s each on 8 vCPUs (AMD EPYC, Intel Xeon).", "search for adsorbed complexes with the learned potential PET-MAD and D3(BJ), 2 runs (106 atoms): 727 to 746 s each on 16 vCPUs (Intel Xeon).", "single points of a molecule or a capped cluster in HSE06-D3(BJ), ωB97M-V, r²SCAN+rVV10, in a triple-zeta basis, in the DFT code, 7 runs (2 to 14 atoms): 3 to 16 s each on 8 vCPUs (AMD EPYC, Intel Xeon).", "CCSD(T) of a molecule or a capped cluster in a triple-zeta basis, with MP2 in a quadruple-zeta one, in the DFT code, 5 runs (10 to 14 atoms): 22 to 51 s each on 16 vCPUs (AMD EPYC).", "CCSD(T) of a molecule or a capped cluster in a triple-zeta basis, with MP2 in a quadruple-zeta one, in the DFT code, 2 runs (2 atoms): 4 s each on 8 vCPUs (AMD EPYC, Intel Xeon)."]}